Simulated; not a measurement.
{"formula": "Bi2CoPtO8", "space_group": "Cmmm", "property": "orbital make-up of the electronic states", "method": {"name": "r²SCAN+U (U = 2.3 eV on Co), with Löwdin's projections of the states", "program": "our DFT code", "known_error": "In our tests on eleven compounds of Cr to Ni, VASP's U, which acts on other orbitals than our DFT code's, gave the d states 1 to 9 points more of the valence edge, in one made the lowest empty state another band's, and moved the d states' centre up by up to 0.4 eV and the anion's p down by up to 0.6 in the five where those were compared, while another choice of orbitals often changes a share by 10 to 60% of itself."}, "notes": ["Our DFT code projects the states on free atoms' orbitals, made orthogonal by Löwdin's method, and our own script averages over energy, so counts and shares are approximate.", "A shell's centre is the mean energy of the middle 80% of its filled states, over all its element's atoms, and its marks are the means around their 10% and 90% points. Its count includes its share of the bonds, so a formally empty shell has one too.", "What a shell has below the lowest energy that is counted, as in the 2s bands of N, O and F, is left out, so its count can be short.", "Energies are from the Fermi level, and states are counted down to −12 eV, or −17 for Bi 6s. A shell may have gaps between its marks, so its centre is a mean and needn't be a level. Weight in a distant band can pull a mark far out, and the centre too.", "The U lowers the filled states of the shell that it acts on and raises the empty ones, so these figures depend on its size.", "Densities of states are of both spins, and are converged to about 5%, except beside narrow peaks and in dips. Those at the Fermi level are averaged over about 0.1 eV, so beside a steep edge they take in its tail.", "The rest of the states lies in shells that aren't named, such as most elements' outer s, or in no orbital, as between the atoms. Most metals' empty p shells aren't projected on, so their neighbours' counts and shares take in part of that weight.", "These states are calculated without spin–orbit coupling, which would split Bi 6p and Pt 5d.", "The remaining notes are on the crystal's structure and ground state.", "The ground state's two gaps alone don't show whether spin–orbit coupling has inverted the bands.", "r²SCAN+U can choose the wrong magnetic order, or give one to a crystal that really has none."], "caution": "The crystal's structure or ground state is in some doubt; see the notes after the results.", "values": {"filled_shells": {"Bi 6s": {"electrons_per_atom": 1.1, "centre_eV": -9.89, "lower_mark_eV": -10.9, "upper_mark_eV": -4.3}, "Bi 6p": {"electrons_per_atom": 1.1, "centre_eV": -5.21, "lower_mark_eV": -7.1, "upper_mark_eV": -2.3}, "Co 3d": {"electrons_per_atom": 7.1, "centre_eV": -2.9, "lower_mark_eV": -5.5, "upper_mark_eV": -0.7}, "Pt 5d": {"electrons_per_atom": 7.5, "centre_eV": -3.99, "lower_mark_eV": -6.8, "upper_mark_eV": -0.6}, "O 2p": {"electrons_per_atom": 4.9, "centre_eV": -3.56, "lower_mark_eV": -6.9, "upper_mark_eV": -1.2}}, "states_at_the_fermi_level_per_eV_per_atom": 0.037, "mean_states_per_eV_per_atom_in_ranges_from_the_fermi_level": {"−1.5 to 0 eV": 0.49, "−0.3 to 0 eV": 0.24, "0 to 0.3 eV": 0.018, "0 to 1.5 eV": 0.14}, "shares_at_the_fermi_level_percent": {"O 2p": 50, "Co 3d": 26, "Pt 5d": 18, "Bi 6s": 3, "the rest": 4}, "states_at_the_fermi_level_per_eV_per_atom_of_its_element": {"Bi 6s": 0.006, "Bi 6p": 0.001, "Co 3d": 0.11, "Pt 5d": 0.079, "O 2p": 0.028}}, "structure": {"cell": {"a": 6.598, "b": 6.66, "c": 6.672}, "sites": [["Bi", "4k", 0, 0, 0.247], ["Co", "2b", 0.5, 0, 0], ["Pt", "2c", 0.5, 0, 0.5], ["O", "4i", 0, 0.2026, 0], ["O", "4j", 0, 0.2022, 0.5], ["O", "8o", 0.3169, 0, 0.2579]], "relaxed_in": "r²SCAN+U (U = 2.3 eV on Co)", "starting_structure": "a calculated one from the Alexandria database"}, "ground_state": {"method": "r²SCAN+U", "program": "our DFT code", "energy_above_hull_meV_per_atom": 84, "magnetic_order": "antiferromagnetic"}, "notes_on_the_results": {"notes": ["Within 1.5 eV of the Fermi level the density of states, per eV and atom and averaged over about 0.1 eV, is highest (0.77) at −0.60 eV. It stays above half of that from −1.23 to −0.23 eV. Within 1.5 eV of the Fermi level it is lowest (0.018) at +0.15 eV.", "The remaining notes are on the crystal's structure and ground state.", "The crystal's relaxation began in space group P2/m with 12 atoms in the primitive cell, and ended within 0.03 Å of the higher symmetry of space group Cmmm.", "The electrons with a U may settle in several states, and this is the lowest that a search found in this cell.", "The crystal comes out as a metal with its U, which suits insulators: a U favours moments, and an order of charges or orbitals that would open a gap can be missed."]}, "run_times": {"this_property": ["Our DFT code, r²SCAN+U single point with density of states (24 atoms, 192 k-points, 980-point k-mesh for the density of states, spin-polarised): 3.8 min on 16 vCPUs (AMD EPYC)."]}}